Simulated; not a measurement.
{"formula": "NaBaP3O9", "space_group": "P2_12_12_1", "property": "point defect", "of": {"defect": "interstitial O"}, "method": {"name": "r²SCAN supercell at one k-point, searched from several starting structures in PBEsol, corrected for its size, and set against HSE06's band edges", "program": "VASP 6.6.1, with our DFT code for the band edges and the permittivity, and pydefect 0.10.1 for the correction"}, "notes": ["Charges from +2 to −2 were calculated, in a supercell of 112 atoms whose images lie 11.5 Å apart. There, at one mean-value k-point, away from Γ, VASP relaxed 17 defect structures with PBEsol, and then, with r²SCAN, the best at each charge that the defect held. A relaxation stops, often at its first step in the second functional, once it is predicted to gain under 4 meV more in the first or 8 meV in the second, and that gain is counted. One that runs out of steps may have up to 50 meV left. The size correction (after Kumagai and Oba) uses a static permittivity of 5.9 to 6.4 by axis.", "Each charge's spin was chosen at a k-point that splits degenerate levels, and in PBEsol unless another came close there, so a higher one may be the true one. Only its likeliest places were calculated, so a lower one may have been missed. Only the nearest neighbours are listed, so longer bonds may be left out.", "The remaining notes are on the crystal's structure and ground state.", "The gap in r²SCAN is typically 20 to 30% too narrow, by our tests."], "caution": "Some of these results are doubtful; see the notes after them.", "structure": {"cell": {"a": 5.773, "b": 11.09, "c": 12.32}, "sites": [["Na", "4a", 0.102, 0.0245, 0.3647], ["Ba", "4a", 0.0965, 0.3925, 0.4176], ["P", "4a", 0.09, 0.2996, 0.6854], ["P", "4a", 0.1022, 0.6512, 0.6438], ["P", "4a", 0.115, 0.9121, 0.6292], ["O", "4a", 0.0106, 0.0611, 0.9275], ["O", "4a", 0.0218, 0.999, 0.5481], ["O", "4a", 0.0846, 0.1805, 0.7593], ["O", "4a", 0.0816, 0.4028, 0.7766], ["O", "4a", 0.1062, 0.7785, 0.58], ["O", "4a", 0.1224, 0.8038, 0.8846], ["O", "4a", 0.1576, 0.062, 0.1807], ["O", "4a", 0.169, 0.3741, 0.1943], ["O", "4a", 0.1845, 0.6931, 0.1271]], "relaxed_in": "r²SCAN", "starting_structure": "a measured one from the Crystallography Open Database"}, "values": {"stable_charges": null, "transition_levels": null, "formation_energy_with_fermi_level_at_valence_band_top_eV": null, "formation_energy_with_fermi_level_in_mid_gap_eV": null}, "ground_state": {"method": "r²SCAN", "program": "our DFT code", "energy_above_hull_meV_per_atom": 0, "magnetic_order": "none"}, "notes_on_the_results": {"notes": ["The band edges are HSE06's, by our DFT code, 7.5 eV apart. Aligned by the mean electrostatic potential, HSE06's valence-band top lies 0.85 eV below r²SCAN's, and its conduction-band bottom 0.31 eV above r²SCAN's, whose gap is 6.29 eV with the supercell's settings. Unless it is said below, a deep level stays put while those edges move, so its depth changes by that edge's shift.", "The defect's levels aren't settled, since at a charge of +2 and −2 a run didn't finish or didn't settle.", "The study goes on without counting those runs of the defect, so none of the numbers below is settled. As the Fermi level rises through the gap, the defect's charge goes from +1 to 0, then −2. (+1/0) lies 1.34 eV above the valence-band top and 6.12 eV below the conduction-band bottom. (0/−2) lies 2.76 eV above the valence-band top and 4.70 eV below the conduction-band bottom. It takes more than one electron at once, but there the charge −1 lies 0.05 eV higher, so near that a negative U isn't shown.", "At a charge of −2, it has 1 P at 1.51 Å, and one O atom has moved 0.9 Å away from it. At a charge of 0, it has 1 O at 1.55 Å and 1 P at 1.84 Å. At a charge of +1, with one unpaired electron and 61% of the atoms' spin on one O, it has 1 O at 1.37 Å.", "Formation energy, not settled: 1.60 eV with the Fermi level in mid-gap (2.21 eV at the valence-band top and −5.85 eV at the conduction-band bottom), under the conditions of growth that favour the defect most, with a chemical potential, counted from the element at 0 K, of −1.10 eV for O, in equilibrium with O₂ gas at 1000 K and 1 bar. Under the conditions that favour it least, it costs 2.15 eV more. Where the energy is below zero, the defect would form until it had moved the Fermi level.", "At a charge of 0 the defect can capture an electron from the conduction-band bottom, which frees 4.64 eV. Its luminescence isn't settled, since its levels aren't, so these numbers are only for information. The atoms then move, by 5.5 amu^½ Å in mass-weighted distance, and give 4.30 eV to phonons, so the emission peaks at 0.35 eV. Of that relaxation, 0.40 eV is the correction for the cell's size, mostly for the ions' polarisation beyond it. The motion and its forces are only those within the cell. By the forces that set off that motion, the phonons' mean energy is 98 meV, and so the Huang–Rhys factor is 44. That makes the band 1.53 eV wide at half its height in the cold, and 1.56 eV at 300 K. The two states' parabolas cross 0.01 eV up, which is the classical barrier to capture without light. Any error in HSE06's gap passes into these energies. This capture is at the level (0/−1), 2.81 eV above the valence-band top and 4.64 eV below the conduction-band bottom. That isn't among the levels above, since the state at a charge of −1 misses being stable by 0.05 eV where it comes nearest. In that state, with one unpaired electron and 94% of the atoms' spin on two O, it has 1 P at 1.67 Å.", "At a charge of +2 and −2 at least one starting structure didn't settle, or rearranged the whole cell, and is left out."], "on_the_method": {"known_error": "This sort of defect wasn't checked systematically, but donors' levels deeper than 0.1 eV were 0.4 eV from measured ones on average, and anion vacancies' 0.6 eV; formation energies were 0.5 eV off for Schottky and Frenkel pairs, nearly all in halides, and a like calculation of neutral oxygen vacancies was 0.8 eV off."}}, "run_times": {"this_property": ["Our DFT code, r²SCAN single point (56 atoms, 12 k-points): 51 s on 4 vCPUs (AMD EPYC).", "Our DFT code, HSE06 single point with band energies (56 atoms, 8 k-points, bands at 2 k-points): 4.3 min on 32 vCPUs (AMD EPYC).", "Our DFT code, r²SCAN single point with band energies (56 atoms, 45 k-points, bands at 4 k-points): 24 s on 16 vCPUs (AMD EPYC).", "Our DFT code, r²SCAN DFPT Γ-point phonons, permittivity and Born charges with their ground state (56 atoms, 12 k-points, further k-points of its own for the field's response): 4.7 min on 16 vCPUs (AMD EPYC).", "pydefect, finite-size charge corrections, 14 runs: 2 to 3 s each on 4 vCPUs, summing to 34 s.", "Its runs, timed or not, include those on the perfect crystal, and any on an element, but not those behind its hull of competing phases."]}}